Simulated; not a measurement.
{"formula": "RbNaCuBr4", "space_group": "P-1", "property": "effective masses", "method": {"name": "r²SCAN+rVV10 without spin–orbit coupling or phonons, as the bare bands' conductivity masses, averaged over each edge's carriers at 300 K", "program": "The DFT code and BoltzTraP2 26.3.1", "known_error": "We have no test on magnets or on bands as narrow as its holes', whose masses depend strongly on the functional, and whose real carriers often hop as small polarons."}, "notes": ["A carrier's mass is the harmonic mean over directions.", "The distance to the next band is the least at one k-point, among the states within 0.1 eV of the edge.", "The moments are held in their order, which a real crystal may have lost at 300 K. Another order, even of nearly the same energy, can halve or double a heavy mass.", "Values are capped at 50 mₑ. A heavier mass is only rough, and the interpolation's noise can make it far too light.", "The remaining notes are on the crystal's structure and ground state.", "Without a U, the gap in r²SCAN+rVV10 of a compound with moments on an open d shell can be several times too narrow.", "r²SCAN+rVV10 can choose the wrong magnetic order, or give one to a crystal that really has none."], "caution": "Some of these results are doubtful; see the notes after them.", "values": {"electron_mass_mₑ": 2.3, "electron_masses_by_direction_mₑ": {"along a": 0.8, "at 11° from the normal to the ab plane": 44, "at 11° from b": "over 50"}, "electron_density_of_states_mass_mₑ": 6.9, "effective_density_of_conduction_states_at_300_K_per_cm3": 4.6e+20, "distance_to_the_next_conduction_band_of_its_spin_eV": 0.0, "hole_mass_mₑ": 11, "hole_masses_by_direction_mₑ": {"at 12° from b": 5.2, "at 11° from [11−1]": 22, "at 19° from [1−11]": 35}, "hole_density_of_states_mass_mₑ": 8.4, "effective_density_of_valence_states_at_300_K_per_cm3": 6.1e+20, "distance_to_the_next_valence_band_of_its_spin_eV": 0.0}, "structure": {"cell": {"a": 6.841, "b": 7.015, "c": 9.117, "alpha": 72.18, "beta": 89.96, "gamma": 88.64}, "sites": [["Rb", "2i", 0.2488, 0.2529, 0.4397], ["Na", "2i", 0.2323, 0.254, 0.9347], ["Cu", "2i", 0.2562, 0.7842, 0.8259], ["Br", "2i", 0.0059, 0.9816, 0.2233], ["Br", "2i", 0.2447, 0.5618, 0.0825], ["Br", "2i", 0.2541, 0.5985, 0.639], ["Br", "2i", 0.4955, 0.9799, 0.2207]], "relaxed_in": "r²SCAN+rVV10", "starting_structure": "a calculated one from the Alexandria database"}, "ground_state": {"method": "r²SCAN+rVV10", "program": "dft", "energy_above_hull_meV_per_atom": 61, "magnetic_order": "antiferromagnetic"}, "notes_on_the_results": {"notes": ["Electrons: 0.80 mₑ along a, 44.4 at 11° from the normal to the ab plane and 84 at 11° from b, with a harmonic mean of 2.33. Their density-of-states mass, with all bands and valleys, is 6.92 mₑ. At the edge's own wavevector, the next band of its spin lies 0.05 eV higher. Among the states within 0.1 eV of the edge, that vertical distance falls to zero.", "The gap of these bands, 0.38 eV, is well under HSE06's, 1.81, but HSE06 can overstate the gaps of such compounds, so either may be the nearer.", "The magnetic cell is twice as large as the crystal's primitive cell. That folds the bands, so the next band can be the same one, brought from another wavevector.", "The remaining notes are on the crystal's structure and ground state.", "The crystal's relaxation began in space group P2_1/m with 14 atoms in the primitive cell, and didn't keep that symmetry."]}, "run_times": {"this_property": ["r²SCAN+rVV10 single point with band energies, 8 runs (28 atoms, 48 k-points, spin-polarised): from 29 s (bands at 1 k-point) to 4.3 min (bands at 266 k-points) on 16 vCPUs (Intel Xeon), summing to 21 min.", "BoltzTraP2, band interpolation and Boltzmann transport (28 atoms, 22 bands, 544 irreducible k-points): 8 s on 4 vCPUs (AMD EPYC).", "Together these used 5.5 vCPU-hours."]}}